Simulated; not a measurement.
{"formula": "BiTa7O19", "space_group": "P-6c2", "property": "surface energy and band edges", "of": {"face": "(1 0 -1 1)", "terminations": ["O, with Ta2O3 at 0.17 Å beneath it as cut", "3 O, with O at 0.13 Å beneath it as cut"]}, "method": {"name": "r²SCAN on a slab", "program": "dft"}, "notes": ["The cut breaks 13.1 Ta–O (1.91 to 2.46 Å) and 3.9 Bi–O (2.43 to 2.69 Å) bonds per nm², for the two new faces together.", "The slab's two sides differ, so its energy and stress are their means, and any pair of numbers is in the order of the terminations.", "The slab is bare and stoichiometric. A learned potential (PET-OMat) chose its cut.", "The values leave out spin–orbit coupling.", "The remaining notes are on the crystal's structure and ground state.", "With spin–orbit coupling a gap in r²SCAN is usually too narrow, so it needn't be nearer the real one than the gap without."], "caution": "Some of these results are doubtful; see the notes after them.", "values": {"mean_surface_energy_J_per_m2": null, "ionisation_energy_eV": null, "electron_affinity_eV": null}, "structure": {"cell": {"a": 6.226, "c": 20.055}, "sites": [["Bi", "2a", 0, 0, 0], ["Ta", "2c", "1/3", "2/3", 0], ["Ta", "12l", 0.0266, 0.3341, 0.1564], ["O", "4g", 0, 0, 0.134], ["O", "4h", "1/3", "2/3", 0.1669], ["O", "6k", 0.0437, 0.2922, 0.25], ["O", "12l", 0.0991, 0.3832, 0.0571], ["O", "12l", 0.4209, 0.0875, 0.6537]], "relaxed_in": "r²SCAN", "starting_structure": "a measured one from the Crystallography Open Database", "slab": {"atoms": 162, "thickness_A": 15.6, "surface_cell": {"a": 6.23, "b": 21.0, "gamma": 81.5}}}, "ground_state": {"method": "r²SCAN", "program": "dft", "energy_above_hull_meV_per_atom": 0, "magnetic_order": "none"}, "notes_on_the_results": {"notes": ["As cut, the slab has an electric field inside, from a polar cut or from charge that passes between its sides, and it wasn't relaxed. Another termination of this face needn't have one. Such a field tilts a slab's levels, and makes its energy depend on its thickness. So its figures are unreliable, and none is given as a value.", "The remaining notes are on the crystal's structure and ground state.", "The ground state's band edges weren't searched for again with spin–orbit coupling, so its gap with that may be too wide.", "Without spin–orbit coupling, a wide gap in r²SCAN of an oxide of Bi is typically within about 10% of the measured edge of absorption."], "on_the_method": {"known_error": "None applies, since it gives no value."}}, "run_times": {"this_property": ["The learned potential PET-OMat, first guess at the structure, which DFT may not use (54 atoms): 8 s on 4 vCPUs (Intel Xeon).", "The learned potential PET-OMat, screening and relaxations of candidate slabs, 10 runs: from 13 s (at most 128 atoms) to 7.7 min (at most 200 atoms, 1 face) on 16 vCPUs (AMD EPYC), summing to 48 min.", "r²SCAN single point, 22 runs: from 33 s (108 atoms, 4 k-points, cell with vacuum) to 11 min (162 atoms, 27 k-points, cell with vacuum) on 16 vCPUs (AMD EPYC), summing to 93 min.", "r²SCAN single point, 5 runs (54 atoms): from 64 s (24 k-points) to 1.8 min (28 k-points) on 4 vCPUs (AMD EPYC), summing to 6.7 min.", "r²SCAN single point, 4 runs (270 atoms, cell with vacuum): from 11 min (18 k-points) to 22 min (27 k-points) on 32 vCPUs, summing to 61 min.", "r²SCAN relaxation in a fixed cell, 4 runs (cell with vacuum): from 1.9 min (108 atoms, 6 k-points, 10 steps) to 13 min (270 atoms, 3 k-points, 16 steps) on 16 vCPUs (AMD EPYC), summing to 25 min.", "r²SCAN single point with band energies, 2 runs (cell with vacuum): 8.0 min (216 atoms, 8 k-points, bands at 17 k-points) and 13 min (270 atoms, 4 k-points, bands at 11 k-points) on 16 vCPUs (AMD EPYC).", "r²SCAN single point with band energies, 2 runs (54 atoms, bands at 1 k-point): 27 s (9 k-points) and 30 s (16 k-points) on 4 vCPUs (AMD EPYC).", "HSE06 single point with band energies (54 atoms, 9 k-points, bands at 1 k-point): 61 s on 16 vCPUs (AMD EPYC).", "HSE06 single point, 2 runs (cell with vacuum): 24 min (108 atoms, 4 k-points) and 2.3 h (162 atoms, 2 k-points) on 32 vCPUs.", "Together these used 171 vCPU-hours.", "These runs were for 8 cuts of its faces together."]}}